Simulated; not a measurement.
{"formula": "TbIr2Ge2", "space_group": "P4/nmm", "property": "electric field gradients and quadrupole couplings", "method": {"name": "r²SCAN", "program": "our DFT code", "known_error": "These runs use's own PAW data, which differ from the ground state's."}, "notes": ["The gradients are for atoms at rest. Vzz is the tensor's principal value of largest size. A coupling is the size of eQVzz/h, for the isotope's tabulated quadrupole moment Q (Stone, IAEA, INDC(NDS)-0833, 2021). A site's number counts its element's sites in the structure's order.", "Spin–orbit coupling is left out, which can move the gradients at and beside Ir. In our tests it moved some heavy elements' by next to nothing, and Bi's in Bi₂Se₃ by over half.", "In our tests on five metals of lanthanides with 4f in the core, each relaxed in both codes, our DFT code's and VASP's gradients at atoms other than the lanthanide and Pt differed by up to a quarter, and small ones and their asymmetries by more.", "Any hyperfine field from the 4f moments of Tb is left out.", "The remaining notes are on the crystal's structure and ground state.", "Tb is calculated as trivalent, with its 4f electrons held in the core, so their moment and levels are left out. Its PAW file is pslibrary's, regenerated with an added f projector that was set by agreement with VASP.", "The ground state's values with spin–orbit coupling are our DFT code's without it, plus the changes that VASP finds in r²SCAN, since our DFT code can't add it with our PAW files that hold 4f electrons in the core."], "caution": "Some of these results are doubtful; see the notes after them.", "structure": {"origin_choice": 2, "cell": {"a": 4.199, "c": 10.056}, "sites": [["Tb", "2c", 0.25, 0.25, 0.2531], ["Ir", "2a", 0.75, 0.25, 0], ["Ir", "2c", 0.25, 0.25, 0.6292], ["Ge", "2b", 0.75, 0.25, 0.5], ["Ge", "2c", 0.25, 0.25, 0.8679]], "relaxed_in": "r²SCAN", "starting_structure": "a calculated one from the Materials Project"}, "values": {"sites": {"Tb": {"Vzz_1e21_V_per_m2": null}, "Ir1": {"Vzz_1e21_V_per_m2": 9.16, "asymmetry": 0.0, "Vzz_axis": "along c", "isotope": "191Ir", "quadrupole_coupling_size_MHz": 181, "highest_NQR_line_MHz": 90.3}, "Ir2": {"Vzz_1e21_V_per_m2": -3.93, "asymmetry": 0.0, "Vzz_axis": "along c (towards a neighbouring Ge)", "isotope": "191Ir", "quadrupole_coupling_size_MHz": 77.6, "highest_NQR_line_MHz": 38.8}, "Ge1": {"Vzz_1e21_V_per_m2": -4.09, "asymmetry": 0.0, "isotope": "73Ge", "quadrupole_coupling_size_MHz": 19.4, "highest_NQR_line_MHz": 3.23}, "Ge2": {"Vzz_1e21_V_per_m2": -6.06, "asymmetry": 0.0, "isotope": "73Ge", "quadrupole_coupling_size_MHz": 28.7, "highest_NQR_line_MHz": 4.79}}}, "ground_state": {"method": "r²SCAN", "program": "our DFT code", "energy_above_hull_meV_per_atom": 3, "magnetic_order_without_4f_moments": "none"}, "notes_on_the_results": {"notes": ["In 10²¹ V/m², Vzz comes out as +5.94 (asymmetry 0.00) at Tb. That isn't given as a value, since the 4f electrons are frozen as a round shell, which leaves out their own gradient.", "By Löwdin's projections in our DFT code, Ir1's d orbitals hold 8.10 electrons, and dxy + dx²−y² − (dxz + dyz)/2 − dz² is −0.19, with z along the axis of Vzz; Ir2's d orbitals hold 8.14 electrons, and dxy + dx²−y² − (dxz + dyz)/2 − dz² is −0.04, with z along the axis of Vzz. These counts move charge from anions to cations, so they compare only between sites with like neighbours, and to about 0.03 electron. A positive imbalance makes Vzz more positive, but uneven p orbitals, which aren't counted, often outweigh it.", "The gradient at Ir1 and Ir2 is less sure than the known error says.", "At Ge1 and Ge2, a coarser mesh of k-points may change the gradient by up to a quarter, or by 0.04 × 10²¹ V/m² where it is small."]}, "run_times": {"this_property": ["Our DFT code, r²SCAN single point with electric field gradients (10 atoms, 2,250 k-points): 65 s on 4 vCPUs (Intel Xeon).", "Our DFT code, r²SCAN single point with electric field gradients on a coarser k-mesh as a check (10 atoms, 1,024 k-points): 65 s on 4 vCPUs (Intel Xeon).", "Our DFT code, r²SCAN single point (10 atoms, 486 k-points): 28 s on 4 vCPUs (AMD EPYC).", "Together these used 11 vCPU-minutes."]}}